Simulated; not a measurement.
{"formula": "Sr2Ta2O7", "space_group": "C2/m", "property": "orbital make-up of the electronic states", "method": {"name": "r²SCAN, with Löwdin's projections of the states", "program": "our DFT code", "known_error": "In our tests on 61 crystals, our DFT code and VASP agreed within 0.05 eV on a centre and 1 point on a share nine times in ten, but another choice of orbitals often changes a share by 10 to 60% of itself, and typically moves a centre by 0.1 eV, or by 0.3 for an early metal's d and 0.7 for a metal's p."}, "notes": ["Our DFT code projects the states on free atoms' orbitals, made orthogonal by Löwdin's method, and our own script averages over energy, so counts and shares are approximate.", "A shell's centre is the mean energy of the middle 80% of its filled states, over all its element's atoms, and its marks are the means around their 10% and 90% points. Its count includes its share of the bonds, so a formally empty shell has one too.", "What a shell has below the lowest energy that is counted, as in the 2s bands of N, O and F, is left out, so its count can be short.", "Energies are from the valence-band top, and states are counted down to −12 eV. A shell may have gaps between its marks, so its centre is a mean and needn't be a level. Weight in a distant band can pull a mark far out, and the centre too.", "The shares of the highest filled and the lowest empty state are means over any states that are degenerate with them. Those within 0.3 eV can differ, since a flatter band nearby can outweigh that state.", "The rest of the states lies in shells that aren't named, such as most elements' outer s, or in no orbital, as between the atoms. Most metals' empty p shells aren't projected on, so their neighbours' counts and shares take in part of that weight.", "The empty d shell of Sr is projected on for the shares, and not for the counts.", "The d shell of Sr is wide enough to take in part of the neighbours' states, so its weight in the filled states can be too high.", "These states are calculated without spin–orbit coupling, which would split Ta 5d.", "The remaining notes are on the crystal's structure and ground state.", "In a wide-gap oxide of Ti, V, Nb, Ta, Mo or W, the gap in r²SCAN is typically 0 to 15% below the measured edge of absorption, by our tests."], "caution": "The crystal's structure or ground state is in some doubt; see the notes after the results.", "structure": {"cell": {"a": 6.824, "b": 10.348, "c": 5.676, "beta": 101.97}, "sites": [["Sr", "4g", 0, 0.3138, 0], ["Ta", "4i", 0.2509, 0, 0.3928], ["O", "2c", 0, 0, 0.5], ["O", "4i", 0.4347, 0, 0.6979], ["O", "8j", 0.2231, 0.1491, 0.213]], "relaxed_in": "r²SCAN", "starting_structure": "a calculated one from the Alexandria database"}, "values": {"filled_shells": {"Ta 5d": {"electrons_per_atom": 2.4, "centre_eV": -2.72, "lower_mark_eV": -3.8, "upper_mark_eV": -1.6}, "O 2p": {"electrons_per_atom": 5.0, "centre_eV": -1.56, "lower_mark_eV": -3.2, "upper_mark_eV": -0.3}}, "shares_within_0.3_eV_of_the_valence_band_top_percent": {"O 2p": 96, "Sr 4d": 1, "Ta 5d": 1, "the rest": 3}, "shares_within_0.3_eV_of_the_conduction_band_bottom_percent": {"Ta 5d": 74, "O 2p": 15, "Sr 4d": 4, "the rest": 8}, "shares_of_the_highest_filled_state_percent": {"O 2p": 98, "the rest": 2}, "shares_of_the_lowest_empty_state_percent": {"Ta 5d": 80, "O 2p": 10, "Sr 4d": 4, "the rest": 6}}, "ground_state": {"method": "r²SCAN", "program": "our DFT code", "energy_above_hull_meV_per_atom": 109, "magnetic_order": "none"}, "notes_on_the_results": {"notes": ["The remaining notes are on the crystal's structure and ground state.", "The crystal lies 109 meV per atom above another structure of this formula, one from the Materials Project in space group Cmc2_1."]}, "run_times": {"this_property": ["Our DFT code, r²SCAN single point with density of states, 2 runs (11 atoms, 5×5×5 k-mesh, 10×10×10 k-mesh for the density of states): 19 to 24 s each on 16 vCPUs (AMD EPYC).", "Of these, the runs added for the analysis of the shells (methods run: r²SCAN) used 6.4 vCPU-minutes.", "Of these, the runs added for the analysis of the band edges (methods run: r²SCAN) used 5.1 vCPU-minutes.", "A calculation may also rest on runs that weren't added for it."]}}